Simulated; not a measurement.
{"formula": "La2YCo2", "space_group": "C2/c", "property": "magnetic ground state among collinear orders", "method": {"name": "r²SCAN", "program": "dft", "known_error": "On metals of V to Ni other than oxides and halides in our tests, it told rightly whether a magnet has a net moment or is an antiferromagnet in 82 of 96, made strong magnets' net moments 14% too large on average, and gave moments to 13 of 22 that have no magnetic order. Its competing phases and elements may have used any of our builds. Put on one zero, their energies agreed within 0.13 meV per atom in nine of ten, but about one magnetic run in fifty ended in another state."}, "notes": ["The moments are spins alone, and a site's is that within a sphere whose radius is about 0.4 of its atom's shortest bond.", "r²SCAN puts the magnetic metals Cr, Fe and Co too low in energy beside many of their compounds, so one that has been made can seem unstable, most of all where that element is among its competing phases.", "Plain r²SCAN's moments in the antiferromagnetic metals that we tested were about right where the measured ones are large, but 1 to 2 μB too high where those are about 2 μB or less. Plain r²SCAN also gives moments, small or large, to many metals that have no magnetic order."], "caution": "Some of these results are doubtful; see the notes after them.", "values": {"magnetic_order": "antiferromagnetic", "kind_of_order_is_decided_in_this_method": true, "net_moment_μB_per_formula_unit": 0.0, "site_moments_μB": {"Co": [0.85, -0.85]}, "list_of_orders": [{"order": "the ground state's order (spins opposed in all of the Co–Co pairs at 4.24 Å and 2/3 at 4.33 Å)", "energy_meV_per_magnetic_atom": -11.5}, {"order": "spins opposed in all of the Co–Co pairs at 4.24 Å and all at 4.33 Å (0.6 μB on Co)", "energy_meV_per_magnetic_atom": -1.2}, {"order": "parallel spins (0.6 μB on Co)", "energy_meV_per_magnetic_atom": 0}, {"order": "spins opposed in all of the Co–Co pairs at 4.33 Å (0.7 μB on only half of the Co)", "energy_meV_per_magnetic_atom": 2.6}]}, "structure": {"cell": {"a": 11.376, "b": 6.395, "c": 7.373, "beta": 108.8}, "sites": [["La", "8f", 0.1647, 0.1061, 0.1537], ["Y", "4e", 0, 0.5432, 0.25], ["Co", "8f", 0.1749, 0.3388, 0.5423]], "relaxed_in": "r²SCAN", "starting_structure": "a calculated one from the Alexandria database"}, "ground_state": {"method": "r²SCAN", "program": "dft", "energy_above_hull_meV_per_atom": 124}, "notes_on_the_results": {"notes": ["By their coarse meshes of k-points, the list's energies can be several meV off.", "Spins are parallel out to 2.30 Å, and opposed in all of the Co–Co pairs at 4.22 Å and in none at 4.35 Å. The spins form alternating (001) layers, 3.5 Å apart.", "This is the lowest state found from 11 collinear starts. The list's distances and energies, per Co, are from rougher runs with fewer k-points, on the structure relaxed from parallel spins. With the two compared states relaxed and with the full k-points, this state lies 13.2 meV per Co below parallel spins. The list leaves out further states, from +4.2 up."]}}